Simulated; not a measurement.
{"formula": "MgZr3Fe8", "space_group": "R3m", "property": "electric field gradients and quadrupole couplings", "method": {"name": "r²SCAN", "program": "dft", "known_error": "In our tests on 74 crystals, none a known magnet or with a U, 83 quadrupole couplings lay typically 10% from the measured ones, but small ones can be far off, and in four salts with nearly degenerate d orbitals Fe's Mössbauer splittings were mostly 1.6 to 3 times too large."}, "notes": ["The gradients are for atoms at rest. Vzz is the tensor's principal value of largest size. A coupling is the size of eQVzz/h, for the isotope's tabulated quadrupole moment Q (Stone, IAEA, INDC(NDS)-0833, 2021). A site's number counts its element's sites in the structure's order.", "The gradients are those of the magnetic state, whose order, uneven filling of the orbitals or slight distortion can give a site a gradient or an asymmetry that the structure's symmetry forbids. Where it makes a site's atoms differ, the largest is given. An NQR line leaves out the hyperfine field of that order, which would split it.", "The remaining notes are on the crystal's structure and ground state.", "r²SCAN puts the magnetic metals Cr, Fe and Co too low in energy beside many of their compounds, so one that has been made can seem unstable, most of all where that element is among its competing phases.", "r²SCAN can give a metal moments that are too large, or that the real one lacks, and can choose the wrong order."], "caution": "Some of these results are doubtful; see the notes after them.", "values": {"sites": {"Mg": {"Vzz_1e21_V_per_m2": 0.03}, "Zr1": {"Vzz_1e21_V_per_m2": 1.61, "asymmetry": 0.0, "isotope": "91Zr", "quadrupole_coupling_size_MHz": 6.86, "highest_NQR_line_MHz": 2.06}, "Zr2": {"Vzz_1e21_V_per_m2": -0.58, "asymmetry": 0.0, "isotope": "91Zr", "quadrupole_coupling_size_MHz": 2.47, "highest_NQR_line_MHz": 0.741}, "Zr3": {"Vzz_1e21_V_per_m2": -0.95, "asymmetry": 0.0, "isotope": "91Zr", "quadrupole_coupling_size_MHz": 4.06, "highest_NQR_line_MHz": 1.22}, "Fe1": {"Vzz_1e21_V_per_m2": -6.75, "asymmetry": 0.0}, "Fe2": {"Vzz_1e21_V_per_m2": -5.87, "asymmetry": 0.0}, "Fe3": {"Vzz_1e21_V_per_m2": -6.1, "asymmetry": 0.19}, "Fe4": {"Vzz_1e21_V_per_m2": -6.19, "asymmetry": 0.1}}}, "structure": {"cell": {"a": 4.983, "c": 24.427}, "sites": [["Mg", "3a", 0, 0, 0], ["Zr", "3a", 0, 0, 0.123], ["Zr", "3a", 0, 0, 0.5007], ["Zr", "3a", 0, 0, 0.6276], ["Fe", "3a", 0, 0, 0.3135], ["Fe", "3a", 0, 0, 0.8134], ["Fe", "9b", 0.1657, 0.8343, 0.3966], ["Fe", "9b", 0.1667, 0.8333, 0.8967]], "relaxed_in": "r²SCAN", "starting_structure": "a calculated one from the Alexandria database"}, "ground_state": {"method": "r²SCAN", "program": "dft", "energy_above_hull_meV_per_atom": 27, "magnetic_order": "ferrimagnetic"}, "notes_on_the_results": {"notes": ["At Zr1, Zr2, Zr3, Fe1, Fe2, Fe3 and Fe4, a coarser mesh of k-points may change the gradient by up to a quarter, or by 0.04 × 10²¹ V/m² where it is small.", "At Mg the asymmetry comes out as 0.00, with Vzz along c (towards a neighbouring Zr), and 25Mg's coupling and highest NQR line as 0.149 and 0.045 MHz. Only Vzz is given as a value, and it shows only that the gradient is near zero, since in a metal so small a one may be mostly the k-mesh's noise."]}, "run_times": {"this_property": ["r²SCAN single point with electric field gradients, 2 runs (12 atoms, spin-polarised): 47 s (500 k-points) and 1.8 min (1,323 k-points) on 16 vCPUs (AMD EPYC)."]}}